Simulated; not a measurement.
{"formula": "Ru2TiGe", "space_group": "P4/mmm", "property": "band gap", "method": {"name": "HSE06, without phonons or spin–orbit coupling", "program": "dft", "known_error": "In our tests HSE06 closed several narrow gaps, of up to 0.3 eV, and an optical one of 0.75 eV. A zero can also be false where the real crystal has a lower symmetry."}, "values": {"band_gap_eV": 0.0}, "structure": {"cell": {"a": 4.226, "c": 3.091}, "sites": [["Ru", "2e", 0, 0.5, 0.5], ["Ti", "1a", 0, 0, 0], ["Ge", "1c", 0.5, 0.5, 0]], "relaxed_in": "r²SCAN", "starting_structure": "a calculated one from the Open Quantum Materials Database"}, "ground_state": {"method": "r²SCAN", "program": "dft", "energy_above_hull_meV_per_atom": 85, "band_gap_eV": 0.0, "magnetic_order": "none"}, "notes_on_the_results": {"notes": ["The valence and conduction bands overlap, by at least 0.52 eV.", "The remaining notes are on the crystal's structure and ground state.", "The crystal lies 85 meV per atom above another structure of this formula, one from the Materials Project in space group Fm-3m."]}, "run_times": {"this_property": ["HSE06 single point with band energies (4 atoms, 250 k-points, bands at 5 k-points): 8 s on 16 vCPUs (AMD EPYC)."]}}